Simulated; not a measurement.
{"formula": "RaEuCuFeO5", "space_group": "P4mm", "property": "magnetic ordering temperature, exchange couplings and magnons", "method": {"name": "r²SCAN+U (U = 3 eV on Cu, 5.4 eV on Eu and 2.5 eV on Fe) linear response, with a classical Monte Carlo", "program": "The DFT code and UppASD 6.0.2", "known_error": "Our tests had too few crystals with such spins to give its error."}, "notes": ["These values belong to the calculated collinear order, which may well not be the real one, and another order would have others.", "The spins are turned slightly, with all the electrons free to relax, and the energy is mapped on E = −Σ J e·e over pairs of unit vectors, so a positive J favours parallel spins.", "The response is on a k-mesh of 72 points, with 192 empty bands and a smearing of 0.05 eV.", "The Curie–Weiss temperature is much rougher than an ordering temperature, and can have the wrong sign where couplings compete.", "With a U the couplings and magnons may still be too strong. Classical spins order too low, which can hide that in the temperature.", "On Cu, r²SCAN's magnons are probably too high, as Sr₂CuO₂Cl₂'s are by over half.", "An element's sites are numbered as they come in the structure.", "The values leave out spin–orbit coupling.", "The remaining notes are on the crystal's structure and ground state.", "Nearly all the compounds of Ra from which the hull is built are copies of like elements' compounds, so a missing competing phase is likelier than usual.", "r²SCAN puts Eu's filled 4f levels too high, which narrows the gap of a compound of divalent Eu or closes it, and its volume can be 5% too small. It also binds trivalent Eu too weakly, by about 0.6 eV for each Eu atom beyond its usual error, in our test against measurement.", "Beside the open 4f shell of trivalent Ce, Eu or Yb, the gap in r²SCAN+U usually opens at the 4f levels, and was 4 to 8 times too narrow in our tests on five oxides.", "r²SCAN+U can choose the wrong magnetic order, or give one to a crystal that really has none.", "Where Cu is beyond divalent, the gap and the moments can be false: r²SCAN with a U gave both to LaCuO₃, whose films are paramagnetic metals (Wang et al., arXiv:2504.07369, 2025)."], "caution": "Some of these results are doubtful; see the notes after them.", "structure": {"cell": {"a": 3.913, "c": 7.927}, "sites": [["Ra", "1a", 0, 0, 0], ["Eu", "1a", 0, 0, 0.4733], ["Cu", "1b", 0.5, 0.5, 0.2632], ["Fe", "1b", 0.5, 0.5, 0.716], ["O", "1b", 0.5, 0.5, 0.949], ["O", "2c", 0.5, 0, 0.2861], ["O", "2c", 0.5, 0, 0.6537]], "relaxed_in": "r²SCAN+U (U = 3 eV on Cu and 2.5 eV on Fe)", "starting_structure": "a guess, made by putting other elements into another crystal's structure, with its cell estimated from like compounds, by learned potentials and a fit to DFT's volumes"}, "values": {"neel_temperature_K": null}, "ground_state": {"method": "r²SCAN+U", "program": "dft", "energy_above_hull_meV_per_atom": 0, "magnetic_order": "antiferromagnetic"}, "notes_on_the_results": {"notes": ["None of the figures below is given as a value, since its Eu has the moment of the trivalent ion, whose real orbital moment cancels its spin, so that the real crystal may lack the model's spins on Eu.", "In this calculation it is an insulator. Its spins are Eu 5.99, Cu 0.74 and Fe 4.81 μB, with what they induce around them. The moment on O1 (0.22 μB) counts as induced, and not as a spin.", "The chief couplings in meV, each with the first atom's number of such neighbours and how their spins lie: Eu–Cu −1.1 (4 at 3.23 Å, half opposed); Eu–Fe −0.9 (4 at 3.37 Å, half opposed); Cu–Fe +0.10 (1 at 3.59 Å, opposed), +2.7 (1 at 4.34 Å, parallel); Eu–Eu +0.06 (4 at 3.91 Å, opposed); Cu–Cu −24.0 (4 at 3.91 Å, opposed), +3.8 (4 at 5.53 Å, parallel); Fe–Fe −37.6 (4 at 3.91 Å, opposed). They are chosen by strength, number and nearness, and the strongest left out is Cu–Cu −2.5 (4 at 7.83 Å, parallel).", "All of one atom's couplings add up to: Eu +0.01, Cu +111, Fe +152 meV. In such a sum each counts as positive where it favours this order. The model fades them out between 7 and 14 Å, and each sum is of the faded ones, though the chief couplings are given whole. In the model, parallel spins lie 87 meV per spin above this order, with the structure held.", "Cooled in UppASD, the model ends in a spiral or canted state, 0.08 meV per spin below this order. That gain is 0.2% of the cooled state's energy. In that state the Eu–Cu pairs at 3.23 Å that are parallel in this order have a mean cosine of −0.03, and the Eu–Cu pairs at 3.23 Å that are opposed in this order have a mean cosine of 0.00.", "In a classical Monte Carlo (UppASD) the cooled state orders at 311 K, against 575 K in mean field. That state isn't the collinear order that was calculated. In one direction its order has next to no stiffness, since its layers or chains are hardly coupled or since couplings cancel, and a lone layer or chain of such spins never quite orders. So the Monte Carlo's figure is only an estimate: the temperature at which the order spreads across the finite sample that was simulated, or across one of its layers. Whether and where the real crystal orders would depend on its anisotropy and on quantum fluctuations, which are left out. The Curie–Weiss temperature is −249 K for these classical spins.", "With the same couplings, quantum spins that all had one S would have mean-field and Curie–Weiss temperatures (S + 1)/S times as large as these classical ones. But the model's moments differ in size, and if the real spins do too, no such factor holds.", "The remaining notes are on the crystal's structure and ground state.", "Its Eu has a moment of about 6 μB, which marks it as trivalent, or nearly so. The real trivalent ion has no moment in its ground state, since its orbital moment, which is left out here, cancels its spin. r²SCAN+U also puts its one empty majority-spin 4f level at or just above the Fermi level, which closes any real gap or makes it far too narrow."]}, "run_times": {"this_property": ["r²SCAN+U single point (18 atoms, 64 k-points, spin-polarised, light settings): 3.5 min on 4 vCPUs (Intel Xeon).", "r²SCAN+U single point with exchange couplings (18 atoms, 72 k-points, spin-polarised): 14 min on 16 vCPUs (Intel Xeon).", "UppASD, classical Heisenberg Monte Carlo temperature scan with the model's ground state (6 spins and 834 couplings per cell, supercells of some thousands of spins): 86 s on 16 vCPUs (AMD EPYC).", "Together these used 4.2 vCPU-hours."]}}